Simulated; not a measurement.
{"formula": "K2CdMnBr6", "space_group": "P2_1/c", "property": "electric field gradients and quadrupole couplings", "method": {"name": "r²SCAN+U+rVV10 (U = 1.7 eV on Mn)", "program": "dft", "known_error": "In our tests on 74 crystals, none a known magnet or with a U, 83 quadrupole couplings lay typically 10% from the measured ones, but small ones can be far off, and in four salts with nearly degenerate d orbitals Fe's Mössbauer splittings were mostly 1.6 to 3 times too large."}, "notes": ["The gradients are for atoms at rest. Vzz is the tensor's principal value of largest size. A coupling is the size of eQVzz/h, for the isotope's tabulated quadrupole moment Q (Stone, IAEA, INDC(NDS)-0833, 2021). A site's number counts its element's sites in the structure's order.", "The gradients are those of the magnetic state, whose order, uneven filling of the orbitals or slight distortion can give a site a gradient or an asymmetry that the structure's symmetry forbids. Where it makes a site's atoms differ, the largest is given. An NQR line leaves out the hyperfine field of that order, which would split it.", "The remaining notes are on the crystal's structure and ground state.", "In our tests on five chlorides and bromides, the gap in r²SCAN with a U was up to 1.5 eV too narrow.", "r²SCAN+U+rVV10 can choose the wrong magnetic order, or give one to a crystal that really has none."], "values": {"sites": {"K": {"Vzz_1e21_V_per_m2": -0.6, "asymmetry": 0.26, "isotope": "39K", "quadrupole_coupling_size_MHz": 0.877, "highest_NQR_line_MHz": 0.443}, "Cd": {"Vzz_1e21_V_per_m2": 1.24, "asymmetry": 0.31}, "Mn": {"Vzz_1e21_V_per_m2": 0.64, "asymmetry": 0.33, "isotope": "55Mn", "quadrupole_coupling_size_MHz": 5.08, "highest_NQR_line_MHz": 1.49}, "Br1": {"Vzz_1e21_V_per_m2": 22.8, "asymmetry": 0.26, "Vzz_axis": "at 17° to its shortest bond (to Mn)", "isotope": "79Br", "quadrupole_coupling_size_MHz": 170, "highest_NQR_line_MHz": 86.1}, "Br2": {"Vzz_1e21_V_per_m2": 21.5, "asymmetry": 0.08, "Vzz_axis": "at 20° to its shortest bond (to Mn)", "isotope": "79Br", "quadrupole_coupling_size_MHz": 160, "highest_NQR_line_MHz": 80.2}, "Br3": {"Vzz_1e21_V_per_m2": 21.8, "asymmetry": 0.08, "Vzz_axis": "at 17° to its shortest bond (to Mn)", "isotope": "79Br", "quadrupole_coupling_size_MHz": 162, "highest_NQR_line_MHz": 81.3}}}, "structure": {"cell": {"a": 7.262, "b": 7.65, "c": 12.797, "beta": 124.61}, "sites": [["K", "4e", 0.2795, 0.0817, 0.7504], ["Cd", "2a", 0, 0, 0], ["Mn", "2d", 0.5, 0, 0.5], ["Br", "4e", 0.1604, 0.0111, 0.2539], ["Br", "4e", 0.2399, 0.6911, 0.0447], ["Br", "4e", 0.3577, 0.1991, 0.0449]], "relaxed_in": "r²SCAN+U+rVV10 (U = 1.7 eV on Mn)", "starting_structure": "a calculated one from the Alexandria database"}, "ground_state": {"method": "r²SCAN+U+rVV10", "program": "dft", "energy_above_hull_meV_per_atom": 25, "magnetic_order": "antiferromagnetic"}, "notes_on_the_results": {"notes": ["By Löwdin's projections, Br1's p orbital along the axis of Vzz holds 1.79 electrons, and the two across it 1.94 each on average; Br2's p orbital along the axis of Vzz holds 1.80 electrons, and the two across it 1.94 each on average; Br3's p orbital along the axis of Vzz holds 1.80 electrons, and the two across it 1.94 each on average. These counts move charge from anions to cations, so they compare only between sites with like neighbours, and to about 0.03 electron. In our tests an imbalance of under 0.2 electron followed the gradient poorly."]}, "run_times": {"this_property": ["r²SCAN+U+rVV10 single point with electric field gradients (20 atoms, 72 k-points, spin-polarised): 74 s on 16 vCPUs (Intel Xeon).", "r²SCAN+U+rVV10 single point (20 atoms, 72 k-points, spin-polarised): 93 s on 16 vCPUs (Intel Xeon).", "Together these used 45 vCPU-minutes."]}}